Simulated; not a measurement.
{"formula": "Cs4Mg3CdF12", "space_group": "R-3m", "property": "spin–orbit splittings at the band edges", "method": {"name": "r²SCAN with spin–orbit coupling", "program": "dft", "known_error": "In our tests on 11 semiconductors with no atom heavier than tellurium, r²SCAN's split-off energies were typically 5% under the measured ones (in Carrier and Wei, arXiv:cond-mat/0403409), while its gaps are usually too narrow, and its spin splittings have had only one test against measurement (Sakano et al., arXiv:1205.3005)."}, "notes": ["The bands, and so the gap, were made self-consistent with spin–orbit coupling, with no atom moved.", "The crystal has an inversion, which with time reversal keeps every level twofold, so no band's spins are split.", "Coordinates of k are in the reciprocal axes of the conventional cell.", "The remaining notes are on the crystal's structure and ground state.", "The gap of a halide in r²SCAN is typically 25 to 35% too narrow, by our tests."], "values": {"r²SCAN_gap_without_the_coupling_eV": 6.38, "r²SCAN_gap_with_the_coupling_eV": 6.35, "valence_top_at": "zone-boundary point k = (0, 0, 1.5)", "conduction_bottom_at": "Γ", "valence_spin_splitting_meV": 0, "valence_spin_splitting_coefficient_α_eV_Å": 0, "conduction_spin_splitting_meV": 0, "conduction_spin_splitting_coefficient_α_eV_Å": 0}, "structure": {"cell": {"a": 6.219, "c": 29.794}, "sites": [["Cs", "6c", 0, 0, 0.2158], ["Cs", "6c", 0, 0, 0.3695], ["Mg", "3a", 0, 0, 0], ["Mg", "6c", 0, 0, 0.091], ["Cd", "3b", 0, 0, 0.5], ["F", "18h", 0.1384, 0.8616, 0.9563], ["F", "18h", 0.158, 0.842, 0.125]], "relaxed_in": "r²SCAN", "starting_structure": "a guess, made by putting other elements into another crystal's structure, and relaxing or resizing it with learned potentials"}, "ground_state": {"method": "r²SCAN", "program": "dft", "energy_above_hull_meV_per_atom": 0, "magnetic_order": "none"}, "notes_on_the_results": {"notes": ["Without the coupling, neither edge is a threefold level that lies clear of the other bands, so no split-off energy is given."]}, "run_times": {"this_property": ["r²SCAN+SOC single point with band energies (20 atoms, 32 k-points, with a search for the band edges over many further k-points): 10 s on 16 vCPUs (Intel Xeon)."]}}